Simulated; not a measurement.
{"formula": "CaRhSn2", "space_group": "Cmcm", "property": "surface energy and work function", "of": {"face": "(1 0 0)", "termination": "CaRhSn2, with CaRhSn2 at 2.19 Å beneath it as cut"}, "method": {"name": "r²SCAN on a slab", "program": "dft", "known_error": "In our r²SCAN tests, work functions were 0.2 eV too low on average and up to 0.7 (37 faces of 16 crystals), and five elements' mean surface energies within 21% of measurement; compounds' are untested."}, "notes": ["The surface stress is rough: in our test on one face of a metal, it went from 0.8 to 1.9 N/m with the mesh and the thickness.", "The cut breaks 19.7 Ca–Sn (3.23 to 3.52 Å), 9.8 Rh–Sn (2.75 Å), 4.9 Ca–Rh (3.28 Å) and 4.9 Sn–Sn (3.24 Å) bonds per nm², for the two new faces together.", "The slab is bare and stoichiometric. A learned potential (PET-OMat) chose its cut and starting positions, from which r²SCAN relaxed it. A reconstruction may have been missed, and no other thickness was tried.", "The values leave out spin–orbit coupling."], "values": {"surface_energy_J_per_m2": 1.04, "work_function_eV": 4.01, "tensile_surface_stress_averaged_over_directions_N_per_m": 1.6, "outer_atoms_move_out_from_slab_middle_A": {"Ca": 0.01, "Rh": -0.19, "Sn": 0.1}}, "structure": {"cell": {"a": 4.374, "b": 10.904, "c": 7.451}, "sites": [["Ca", "4c", 0, 0.0665, 0.25], ["Rh", "4c", 0, 0.7905, 0.25], ["Sn", "8f", 0, 0.3545, 0.0476]], "relaxed_in": "r²SCAN", "starting_structure": "a calculated one from the Materials Project", "slab": {"atoms": 40, "thickness_A": 10.9, "surface_cell": {"a": 7.45, "b": 10.9, "gamma": 90.0}}}, "ground_state": {"method": "r²SCAN", "program": "dft", "energy_above_hull_meV_per_atom": 0, "magnetic_order": "none"}, "run_times": {"this_property": ["The learned potential PET-OMat, first guess at the structure, which DFT may not use (8 atoms): 18 s on 4 vCPUs (Intel Xeon).", "The learned potential PET-OMat, screening and relaxations of candidate slabs, 3 runs (at most 112 atoms): from 29 s (1 face) to 2.2 min (14 faces) on 16 vCPUs, summing to 3.2 min.", "r²SCAN relaxation in a fixed cell (24 atoms, 45 k-points, cell with vacuum, 4 steps): 92 s on 4 vCPUs (Intel Xeon 6975P-C).", "r²SCAN relaxation in a fixed cell, 2 runs (cell with vacuum): 27 s (16 atoms, 81 k-points, 4 steps) and 56 s (40 atoms, 20 k-points, 7 steps) on 16 vCPUs (Intel Xeon).", "r²SCAN single point, 2 runs: 33 s (8 atoms, 1,248 k-points) and 2.8 min (24 atoms, 104 k-points, cell with vacuum) on 4 vCPUs.", "r²SCAN single point, 4 runs: from 17 s (8 atoms, 1,200 k-points) to 61 s (16 atoms, 169 k-points, cell with vacuum) on 16 vCPUs (Intel Xeon), summing to 2.4 min.", "Together these used 2.2 vCPU-hours.", "These runs were for 3 cuts of its faces together."]}}